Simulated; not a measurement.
{"formula": "Sr6Nb2O11", "space_group": "P1", "property": "spontaneous polarisation and its reversal", "method": {"name": "r²SCAN, by the Berry phase along a path from a relaxed non-polar structure, at 0 K", "program": "The DFT code, with our own scripts for that structure, the path, the branch and the barrier", "known_error": "In our tests on 22 ferroelectric phases, the polarisation at 0 K was typically 28% from the one measured at finite temperature and usually too high, by half or more in all five with barriers under 5 meV per atom. At worst it was 6.6 times the measured one in SrBi₂Ta₂O₉ and 3.5 times in Sn₂P₂S₆, or 1.9 and 2.3 times other published values, which we took up only after seeing those misses. No measurement tests the barrier or the field."}, "notes": ["The polarisation is the change from the reference, a non-polar structure halfway to the reversed crystal, on the one branch that the Berry phase follows over 7 points of a path from there to the crystal, which are interpolated and not relaxed. It is the charge that this route carries, and one that moves other atoms, or turns whole molecules, can give another size or the opposite sign.", "The components add as vectors along the cell's oblique axes, and so aren't projections.", "The reference was relaxed with its symmetry held, and is given with its own axes, origin and order of sites.", "The ideal field comes from the path's steepest slope of the energy against the polarisation, with the whole crystal turning over at once. Real crystals switch at far lower fields, by moving the walls between domains, if they don't break down first.", "Of six far references that were found, DFT was given only the two that a learned potential, PET-OMat, chose after relaxing each itself. No value here is the potential's.", "References were sought only in the crystal's primitive cell. An antipolar order that needs a larger cell wasn't tried, and could lie far lower, even below the crystal.", "The remaining notes are on the crystal's structure and ground state.", "In a wide-gap oxide of Ti, V, Nb, Ta, Mo or W, the gap in r²SCAN is typically 0 to 15% below the measured edge of absorption, by our tests."], "caution": "Some of these results are doubtful; see the notes after them.", "structure": {"cell": {"a": 5.973, "b": 5.945, "c": 19.327, "alpha": 97.98, "beta": 91.18, "gamma": 119.96}, "sites": [["Sr", "1a", 0, 0, 0], ["Sr", "1a", 0.0402, 0.9169, 0.8109], ["Sr", "1a", 0.0901, 0.1156, 0.1833], ["Sr", "1a", 0.2728, 0.4516, 0.599], ["Sr", "1a", 0.3151, 0.6245, 0.9699], ["Sr", "1a", 0.3553, 0.5862, 0.7816], ["Sr", "1a", 0.4587, 0.8468, 0.311], ["Sr", "1a", 0.6009, 1.0775, 0.4998], ["Sr", "1a", 0.6357, 0.1645, 0.6831], ["Sr", "1a", 0.7227, 0.3863, 0.0987], ["Sr", "1a", 0.8093, 0.5013, 0.2816], ["Sr", "1a", 0.9071, 0.7331, 0.4705], ["Nb", "1a", 0.2636, 0.2915, 0.3907], ["Nb", "1a", 0.4068, 0.7485, 0.1404], ["Nb", "1a", 0.6747, 0.3492, 0.8907], ["Nb", "1a", 0.9593, 0.8155, 0.6406], ["O", "1a", 0.0843, 0.2491, 0.4709], ["O", "1a", 0.1079, 0.9038, 0.3648], ["O", "1a", 0.123, 0.3369, 0.3099], ["O", "1a", 0.2085, 0.1609, 0.7025], ["O", "1a", 0.2441, 0.8657, 0.5776], ["O", "1a", 0.0618, 0.6179, 0.698], ["O", "1a", 0.1587, 0.3927, 0.0873], ["O", "1a", 0.1308, 0.7206, 0.2017], ["O", "1a", 0.2947, 0.9233, 0.0756], ["O", "1a", 0.3184, 0.2197, 0.9191], ["O", "1a", 0.4964, 0.6784, 0.4183], ["O", "1a", 0.5422, 1.0891, 0.81], ["O", "1a", 0.5953, 0.2913, 0.3895], ["O", "1a", 0.6749, 0.772, 0.0761], ["O", "1a", 0.5281, 0.5804, 0.2044], ["O", "1a", 0.6754, 0.6815, 0.8899], ["O", "1a", 0.6558, 0.0994, 0.1977], ["O", "1a", 0.7071, 0.4818, 0.5757], ["O", "1a", 0.8453, 1.0058, 0.586], ["O", "1a", 0.685, 0.7641, 0.7037], ["O", "1a", 0.8034, 0.2884, 0.9711], ["O", "1a", 1.033, 0.5518, 0.863]], "relaxed_in": "r²SCAN", "starting_structure": "a calculated one from the Materials Project"}, "values": {"spontaneous_polarisation_μC_per_cm2": 9.4, "switching_barrier_upper_bound_meV_per_atom": 36.9, "polar_well_depth_upper_bound_meV_per_atom": -0.3, "ideal_switching_field_upper_bound_MV_per_cm": 167, "its_components_along_the_axes_μC_per_cm2": {"a": -9.5, "b": -9.2, "c": 0.3}, "quanta_between_branches_μC_per_cm2": {"a": 16.3, "b": 16.3, "c": 52.9}, "shifts_along_the_polarisation_Å": {"Sr1": 0.2, "Sr2": 0.08, "Sr3": 0.33, "Sr4": -0.03, "Sr5": 0.18, "Sr6": 0.06, "Sr7": 0.61, "Sr8": -0.37, "Sr9": 0.0, "Sr10": 0.26, "Sr11": 0.41, "Sr12": -0.33, "Nb1": -0.32, "Nb2": 0.3, "Nb3": 0.13, "Nb4": -0.05, "O1": -1.14, "O2": 0.22, "O3": -0.27, "O4": -0.03, "O5": -0.1, "O6": -0.02, "O7": 0.25, "O8": 0.4, "O9": 0.22, "O10": 0.15, "O11": -1.15, "O12": 0.09, "O13": 0.2, "O14": 0.23, "O15": 0.33, "O16": 0.13, "O17": 0.38, "O18": -0.11, "O19": -0.02, "O20": -0.03, "O21": 0.16, "O22": 0.12}, "reference_band_gap_eV": 4.05, "reference_energy_above_the_crystal_meV_per_atom": -0.3, "reference_structure": {"space_group": "P-1", "cell": {"a": 5.942, "b": 5.944, "c": 19.231, "alpha": 90.48, "beta": 96.79, "gamma": 119.5}, "sites": [["Sr", "2i", 0.061, 0.0359, 0.1706], ["Sr", "2i", 0.0719, 0.5294, 0.6705], ["Sr", "2i", 0.2689, 0.1166, 0.3589], ["Sr", "2i", 0.2823, 0.6555, 0.8596], ["Sr", "2i", 0.3529, 0.6803, 0.0431], ["Sr", "2i", 0.359, 0.1779, 0.5415], ["Nb", "1a", 0, 0, 0], ["Nb", "1g", 0, 0.5, 0.5], ["Nb", "2i", 0.4917, 0.6731, 0.25], ["O", "2i", 0.0432, 0.7876, 0.4392], ["O", "2i", 0.0609, 0.286, 0.9348], ["O", "2i", 0.1098, 0.4458, 0.2214], ["O", "2i", 0.1245, 0.1725, 0.7235], ["O", "2i", 0.1866, 0.3942, 0.4374], ["O", "2i", 0.2049, 0.894, 0.9476], ["O", "2i", 0.3226, 0.2478, 0.0648], ["O", "2i", 0.3393, 0.7383, 0.5588], ["O", "2i", 0.4338, 0.8018, 0.331], ["O", "2i", 0.4549, 0.1375, 0.83], ["O", "2i", 0.4934, 0.3412, 0.2512]]}}, "ground_state": {"method": "r²SCAN", "program": "dft", "energy_above_hull_meV_per_atom": 0, "magnetic_order": "none"}, "notes_on_the_results": {"notes": ["The shifts of the crystal's sites run from the reference to the crystal, and are measured from the mean of the O atoms. The largest shift in any direction is 1.56 Å, of O.", "Barrier to reversal: at most 36.9 meV per atom, which is the rise out of the reference, since that lies lower. The crystal needs only 36.6 meV per atom, or less, to fall into it, over a hump at 40% of the way. The points between the two are interpolated and not relaxed, and another route could be easier.", "The path has a gap at every point that was calculated.", "Another reference, in space group P-1, lies 140 meV per atom above the crystal. Its unrelaxed path's barrier is 140 meV per atom. By that route the polarisation would be 6.9 μC/cm² along [0.97 1 0.01], since other atoms end in other places, and so more or less charge is carried across the crystal.", "The search went on to far references, which take a large shear, or a shift of over 1.2 Å for some atom or 0.56 Å as a root mean square. Their paths' values are printed only for comparison, since a real crystal may well not switch by so long a route.", "A far one, in space group P-1, lies 41.4 meV per atom above the crystal. Its unrelaxed path's barrier is 156 meV per atom, and it carries 37.5 μC/cm².", "A far one, in space group P-1, lies 41.4 meV per atom above the crystal. Its unrelaxed path's barrier is 219 meV per atom, and it carries 34.1 μC/cm².", "The reference lies below the crystal, so the crystal is at best metastable.", "The remaining notes are on the crystal's structure and ground state.", "The crystal's relaxation moved far from the starting structure."]}, "run_times": {"this_property": ["r²SCAN relaxation, 5 runs (38 atoms, 16 k-points): from 22 s (9 steps) to 60 s (15 steps) on 16 vCPUs, summing to 3.2 min.", "r²SCAN single point, 5 runs (38 atoms): from 18 s to 30 s (both of those: 72 k-points) on 16 vCPUs (AMD EPYC), summing to 2.2 min.", "r²SCAN single point with band energies, 10 runs (38 atoms, 16 k-points): from 14 s (bands at 16 k-points) to 34 s (bands at 74 k-points) on 16 vCPUs (AMD EPYC), summing to 3.9 min.", "r²SCAN single point with Berry-phase polarisation, 34 runs (38 atoms, 50 k-points): 21 to 49 s each on 16 vCPUs, summing to 19 min.", "The learned potential PET-OMat, screening of polarisation-switching paths (38 atoms, 6 paths): 46 s on 4 vCPUs (Intel Xeon).", "Together these used 7.6 vCPU-hours."]}}